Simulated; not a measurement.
{"molecule": "SiH3(hmds)", "what": "How (bis(trimethylsilyl)amino)silane ionises, takes up an electron and breaks into ions, in the gas", "formula": "C6H21NSi3", "ligands": {"hmds": "bis(trimethylsilyl)amido"}, "about": "Each species is calculated as one molecule in vacuum, in its lowest form found. Molecules are chosen to fill series, and some have never been made.", "series": ["The ions of MH3(hmds), in the gas", "The ions of Si(hmds)X3, in the gas", "The ions of SiH3X, in the gas", "Ions by the loss of H from MH3(hmds), in the gas", "Ions by the loss of X from Si(hmds)X3, in the gas", "Ions by the loss of H from SiH3X, in the gas", "Ions by the loss of hmds from MH3(hmds), in the gas", "Ions by the loss of hmds from Si(hmds)X3, in the gas", "Ions by the loss of X from SiH3X, in the gas"], "method": {"program": "PySCF 2.15.1, with density fitting. Our own code converges most of its orbitals, by direct minimisation, moves the atoms, and does some of its sums in a faster order.", "structures": "Relaxed in ωB97X-D3(BJ) and def2-TZVP (def2-SVP on C and H past 12 atoms), with core potentials beyond Kr, and with diffuse s and p functions for an anion. Differences of its forces gave the harmonic vibrations. Hirshfeld's charges and spins rest on spherical, spin-restricted Hartree–Fock atoms in their ground configurations, with fractional fillings.", "search": "A neutral's shapes, conformers and spins were searched with the learned potential OrbMol-v2, and then with DFT. Each ion was relaxed in its likely spins, first in def2-SVP, from the neutral's structure, from forms that the potential proposed and, with up to 8 atoms, from stretched and bent ones. It's the lowest form that any start reached, even if its bonds changed. Other isomers weren't searched for, and may lie lower.", "energies": "Differences of single points on those structures, with all electrons and scalar relativity (X2C), in x2c-TZVPPall with diffuse s, p and d functions (on H, x2c-TZVPall with a diffuse s). Each electronic state is the lowest found in ωB97X-D3(BJ), and the other methods start from it. Open shells are unrestricted, and so is a singlet where that was found to lower it. The main method is ωB97M-V, whose VV10 term is added after convergence, and B2GP-PLYP is a double hybrid. Each species has the spin that is lowest in ωB97M-V, unless all three other functionals put another lower. PBE0, and r²SCAN more so, tend to spread a hole or an extra electron too widely, which makes such ions too stable. An anion counts only if it holds its electron, in ωB97M-V and at its own structure, since the energy of one that doesn't depends on the basis.", "shared_terms": "Every method's value includes the same spin–orbit shift, from two-component X2C with Boettger's screening, in a split-valence basis, with 30% exact and 70% non-collinear Slater exchange, whose spin part is scaled where a transition metal's spin would otherwise change. In tests that scaling itself lowered a state by up to 0.14 eV (2% of an ionisation energy), and which states had it isn't recorded. The shift can also miss much of a degenerate level's lowering, which matters most in small radicals of heavy metals. Adiabatic values and thresholds are for 0 K, with the same unscaled zero-point energies. Vertical ones have none. An affinity is positive where the anion lies below the neutral.", "neutrals_whose_search_was_refined_in_PBE0-D3(BJ)_in_dft": ["SiH3(hmds)", "SiH3", "hmds"]}, "checks_against_measurements": ["On 58 measured vertical ionisation energies of main-group molecules (all closed-shell, and mostly halides, hydrides and organics), ωB97M-V is off by a mean of 0.14 eV (1.3%), which passes the limit of 3% that was set beforehand, as do its trends. It had no case like this one, so this counts as unchecked.", "On 34 measured adiabatic ionisation energies of main-group molecules (mostly small hydrides, halides and alkyls, and none of Ga, In, Sn or Zn), ωB97M-V is off by a mean of 0.16 eV (1.6%), which passes the limit of 3% that was set beforehand, as do its trends. It had no case like this one, so this counts as unchecked.", "On 16 measured thresholds of dissociative ionisation (of halomethanes, three hydrides and three carbonyls), ωB97M-V is off by a mean of 0.25 eV (2.1%), which passes the limit of 3% that was set beforehand, as do its trends. It had no case like this one, so this counts as unchecked.", "Vertical affinities and the other thresholds have no check of their own."], "check_of_the_search": "120 of these molecules, of up to 25 atoms, were drawn at random and calculated again from other starts, with twice the search. Of 63 main-group ones, 59 kept their ionisation energies and adiabatic affinity within 0.05 eV (about 0.5% of an ionisation energy), and in 1 a value changed by over 0.2 eV or only one search found the ion. Of 57 with a transition metal, 54 kept their ionisation energies and adiabatic affinity within 0.05 eV (about 0.5% of an ionisation energy), and in none a value changed by over 0.2 eV or only one search found the ion.", "check_in_a_second_code": "Psi4 1.11 repeated ωB97M-V's single points for 56 small molecules drawn at random, from its own first guess and with no search for the electronic state. Of 99 adiabatic ionisation energies and affinities, 88 agree within 0.02 eV (about 0.2% of an ionisation energy, or 1% of an affinity), and 9 differ by over 0.1 eV. In 8 of those Psi4's total energies are the higher, as they would be if it stopped in a higher state. The median difference is 0.3 meV. ", "ionisation": {"vertical_ionisation_energy": {"eV": {"ωB97M-V": 8.86, "PBE0-D3(BJ)": 8.5, "r²SCAN-D4": 8.31, "B2GP-PLYP-D3(BJ)": 8.88}, "agreement": "They agree on its sign, and span 0.57 eV (6% of ωB97M-V's).", "of_which_eV": {"spin–orbit": 0.0}}, "adiabatic_ionisation_energy": {"eV": {"ωB97M-V": 8.32, "PBE0-D3(BJ)": 8.09, "r²SCAN-D4": 7.98, "B2GP-PLYP-D3(BJ)": 8.34}, "agreement": "They agree on its sign, and span 0.36 eV (4% of ωB97M-V's).", "of_which_eV": {"zero-point": -0.03, "spin–orbit": 0.0}}, "the_ion's_relaxation_from_the_neutral's_structure_in_ωB97M-V_eV": -0.52, "the_orbital_that_is_emptied_in_ωB97M-V": {"percent_on": {"N 2p": 59, "C 2p": 23, "H 1s": 11}, "rms_radius_Å": 2.1, "without_that_electron_it_is_a": "doublet"}}, "attachment": {"notes": ["At the neutral's structure, SiH3(hmds)⁻ isn't bound in these calculations, so no vertical affinity is given.", "No form of SiH3(hmds)⁻ was found that holds its electron and lies less than 1 eV above SiH3(hmds), in ωB97X-D3(BJ) and without zero-point energy."]}, "breaking": {"a_threshold_is": "The least energy that an electron has to bring, for two parts at rest in their lowest forms. An ion can appear later than that, since no barrier or rate of breaking is calculated, and attachment happens only at the molecule's resonances, which aren't calculated either. A negative threshold means that the step gives out energy. To break a bond into neutrals or an ion pair, an electron usually has to excite the molecule first, which can take several eV more than the energy given. Only the breaks that are listed were calculated, and another, such as one within a ligand or the loss of H2 or HX, may need less.", "breaks": [{"parts": [{"species": "SiH2(hmds)", "name": "(bis(trimethylsilyl)amido)dihydridosilicon", "spins": {"SiH2(hmds)": "doublet", "SiH2(hmds)⁺": "singlet", "SiH2(hmds)⁻": "singlet"}, "in_ωB97M-V_eV": {"adiabatic ionisation energy": 5.9, "adiabatic electron affinity": 1.51}}, {"species": "H", "name": "hydrogen atom", "spins": {"H": "doublet", "H⁺": "singlet", "H⁻": "singlet"}, "in_ωB97M-V_eV": {"adiabatic ionisation energy": 13.45, "adiabatic electron affinity": 0.76}}], "thresholds": [{"bond dissociation energy at 0 K": "SiH3(hmds) → SiH2(hmds) + H", "eV": {"ωB97M-V": 3.89, "PBE0-D3(BJ)": 3.66, "r²SCAN-D4": 3.65, "B2GP-PLYP-D3(BJ)": 3.78}, "agreement": "They agree on its sign, and span 0.24 eV (6% of ωB97M-V's).", "of_which_eV": {"zero-point": -0.27, "spin–orbit": 0.0}}, {"dissociative ionisation": "e⁻ + SiH3(hmds) → SiH2(hmds)⁺ + H + 2 e⁻", "eV": {"ωB97M-V": 9.79, "PBE0-D3(BJ)": 9.72, "r²SCAN-D4": 9.78, "B2GP-PLYP-D3(BJ)": 9.72}, "agreement": "They agree on its sign, and span 0.07 eV (1% of ωB97M-V's).", "of_which_eV": {"zero-point": -0.22, "spin–orbit": 0.0}, "dissociation_energy_of_SiH3(hmds)⁺_into_these_in_ωB97M-V_eV": 1.47}, {"dissociative ionisation": "e⁻ + SiH3(hmds) → SiH2(hmds) + H⁺ + 2 e⁻", "eV": {"ωB97M-V": 17.34, "PBE0-D3(BJ)": 17.29, "r²SCAN-D4": 17.26, "B2GP-PLYP-D3(BJ)": 17.35}, "agreement": "They agree on its sign, and span 0.09 eV (1% of ωB97M-V's).", "of_which_eV": {"zero-point": -0.27, "spin–orbit": 0.0}, "dissociation_energy_of_SiH3(hmds)⁺_into_these_in_ωB97M-V_eV": 9.02}, {"dissociative attachment": "e⁻ + SiH3(hmds) → SiH2(hmds)⁻ + H", "eV": {"ωB97M-V": 2.37, "PBE0-D3(BJ)": 2.34, "r²SCAN-D4": 2.37, "B2GP-PLYP-D3(BJ)": 2.45}, "agreement": "They agree on its sign, and span 0.11 eV (5% of ωB97M-V's).", "of_which_eV": {"zero-point": -0.34, "spin–orbit": 0.0}}, {"dissociative attachment": "e⁻ + SiH3(hmds) → SiH2(hmds) + H⁻", "eV": {"ωB97M-V": 3.12, "PBE0-D3(BJ)": 3.07, "r²SCAN-D4": 2.98, "B2GP-PLYP-D3(BJ)": 3.27}, "agreement": "They agree on its sign, and span 0.29 eV (9% of ωB97M-V's).", "of_which_eV": {"zero-point": -0.27, "spin–orbit": 0.0}}, {"ion pair": "e⁻ + SiH3(hmds) → SiH2(hmds)⁺ + H⁻ + e⁻", "eV": {"ωB97M-V": 9.03, "PBE0-D3(BJ)": 9.14, "r²SCAN-D4": 9.1, "B2GP-PLYP-D3(BJ)": 9.21}, "agreement": "They agree on its sign, and span 0.18 eV (2% of ωB97M-V's).", "of_which_eV": {"zero-point": -0.22, "spin–orbit": 0.0}}]}, {"parts": [{"species": "SiH3", "name": "silyl radical", "spins": {"SiH3": "doublet", "SiH3⁺": "singlet", "SiH3⁻": "singlet"}, "in_ωB97M-V_eV": {"adiabatic ionisation energy": 7.97, "adiabatic electron affinity": 1.45}}, {"species": "hmds", "name": "bis(trimethylsilyl)aminyl radical", "spins": {"hmds": "doublet", "hmds⁺": "singlet", "hmds⁻": "singlet"}, "in_ωB97M-V_eV": {"adiabatic ionisation energy, to hmds⁺ (rearranged)": 5.56, "adiabatic electron affinity": 2.6}, "notes": ["hmds⁺ has 1 stretched or broken Si–C bond (2.71 Å) and 1 new C–N contact at a bonding distance (1.49 Å).", "In the search's def2-SVP, the lowest form with the neutral's bonds is a triplet 2.6 eV higher, which may not be a minimum."]}], "thresholds": [{"bond dissociation energy at 0 K": "SiH3(hmds) → SiH3 + hmds", "eV": {"ωB97M-V": 4.63, "PBE0-D3(BJ)": 4.39, "r²SCAN-D4": 4.21, "B2GP-PLYP-D3(BJ)": 4.63}, "agreement": "They agree on its sign, and span 0.42 eV (9% of ωB97M-V's).", "of_which_eV": {"zero-point": -0.22, "spin–orbit": 0.0}}, {"dissociative ionisation": "e⁻ + SiH3(hmds) → SiH3⁺ + hmds + 2 e⁻", "eV": {"ωB97M-V": 12.6, "PBE0-D3(BJ)": 12.61, "r²SCAN-D4": 12.55, "B2GP-PLYP-D3(BJ)": 12.65}, "agreement": "They agree on its sign, and span 0.10 eV (1% of ωB97M-V's).", "of_which_eV": {"zero-point": -0.2, "spin–orbit": 0.0}, "dissociation_energy_of_SiH3(hmds)⁺_into_these_in_ωB97M-V_eV": 4.28}, {"dissociative ionisation": "e⁻ + SiH3(hmds) → SiH3 + hmds⁺ (rearranged) + 2 e⁻", "eV": {"ωB97M-V": 10.19, "PBE0-D3(BJ)": 10.01, "r²SCAN-D4": 9.99, "B2GP-PLYP-D3(BJ)": 10.16}, "agreement": "They agree on its sign, and span 0.20 eV (2% of ωB97M-V's).", "of_which_eV": {"zero-point": -0.08, "spin–orbit": 0.0}, "dissociation_energy_of_SiH3(hmds)⁺_into_these_in_ωB97M-V_eV": 1.88}, {"dissociative attachment": "e⁻ + SiH3(hmds) → SiH3⁻ + hmds", "eV": {"ωB97M-V": 3.18, "PBE0-D3(BJ)": 3.08, "r²SCAN-D4": 2.94, "B2GP-PLYP-D3(BJ)": 3.39}, "agreement": "They agree on its sign, and span 0.45 eV (14% of ωB97M-V's).", "of_which_eV": {"zero-point": -0.27, "spin–orbit": 0.0}}, {"dissociative attachment": "e⁻ + SiH3(hmds) → SiH3 + hmds⁻", "eV": {"ωB97M-V": 2.02, "PBE0-D3(BJ)": 1.95, "r²SCAN-D4": 1.76, "B2GP-PLYP-D3(BJ)": 2.01}, "agreement": "They agree on its sign, and span 0.26 eV (13% of ωB97M-V's).", "of_which_eV": {"zero-point": -0.27, "spin–orbit": 0.0}}, {"ion pair": "e⁻ + SiH3(hmds) → SiH3⁻ + hmds⁺ (rearranged) + e⁻", "eV": {"ωB97M-V": 8.75, "PBE0-D3(BJ)": 8.69, "r²SCAN-D4": 8.72, "B2GP-PLYP-D3(BJ)": 8.92}, "agreement": "They agree on its sign, and span 0.23 eV (3% of ωB97M-V's).", "of_which_eV": {"zero-point": -0.13, "spin–orbit": 0.0}}]}], "notes": ["In ωB97M-V the lowest dissociative ionisation here is e⁻ + SiH3(hmds) → SiH2(hmds)⁺ + H + 2 e⁻, at 9.79 eV. It's the lowest in the other methods too.", "In ωB97M-V the lowest dissociative attachment here is e⁻ + SiH3(hmds) → SiH3 + hmds⁻, at 2.02 eV. It's the lowest in the other methods too."]}, "structures": [{"species": "SiH3(hmds)", "spin": "singlet", "in_ωB97X-D3(BJ)": {"parts": [{"part": "Si", "count": 1, "Hirshfeld_charge_e": 0.34}, {"part": "H", "count": 3, "distances_Å": {"Si–H": 1.489}, "Hirshfeld_charge_e": -0.08}, {"part": "hmds", "count": 1, "distances_Å": {"Si–N": 1.725}, "Hirshfeld_charge_e": -0.1}], "angles_degrees": {"H–Si–H": [107, 108], "H–Si–N": [109, 112, 113]}, "zero_point_energy_eV": 7.0, "atoms_Å": "Si 0.000 0.000 0.000; H 1.024 -0.822 -0.702; H -0.371 1.112 -0.913; H -1.204 -0.852 0.195; C 2.001 2.968 0.290; Si 0.749 2.398 1.559; C 1.326 2.967 3.246; C -0.905 3.214 1.241; N 0.591 0.660 1.481; Si 1.276 -0.448 2.641; C 0.809 -2.198 2.157; C 0.617 -0.164 4.370; C 3.144 -0.318 2.634; H 2.106 4.065 0.304; H 1.709 2.672 -0.730; H 2.990 2.529 0.498; H 2.263 2.493 3.574; H 1.509 4.053 3.189; H 0.562 2.800 4.019; H -0.811 4.308 1.338; H -1.294 2.999 0.235; H -1.651 2.872 1.976; H 1.185 -2.484 1.163; H 1.253 -2.892 2.889; H -0.281 -2.352 2.171; H 1.036 0.729 4.852; H -0.481 -0.067 4.358; H 0.870 -1.033 5.000; H 3.539 -0.558 1.634; H 3.589 -1.024 3.354; H 3.491 0.693 2.898"}}, {"species": "SiH3(hmds)⁺", "spin": "doublet", "⟨S²⟩_in_ωB97M-V": 0.75, "starts_relaxed": {"by the learned potential": 28, "by DFT": 2}, "in_ωB97X-D3(BJ)": {"parts": [{"part": "Si", "count": 1, "Hirshfeld_charge_e": 0.43, "Hirshfeld_spin": 0.04}, {"part": "H", "count": 3, "distances_Å": {"Si–H": 1.477}, "Hirshfeld_charge_e": -0.03, "Hirshfeld_spin": 0.03}, {"part": "hmds", "count": 1, "distances_Å": {"Si–N": 1.799}, "Hirshfeld_charge_e": 0.68, "Hirshfeld_spin": 0.9}], "angles_degrees": {"H–Si–H": [112, 113], "H–Si–N": [105, 109]}, "zero_point_energy_eV": 6.974, "atoms_Å": "Si 0.000 0.000 0.000; H -0.948 -0.604 -0.958; H 0.597 -0.995 0.906; H 1.027 0.838 -0.655; C 0.821 1.197 3.197; Si -0.975 0.928 2.786; C -2.066 2.156 3.637; C -1.585 -0.806 3.055; N -0.980 1.156 0.970; Si -1.681 2.599 0.083; C -1.585 2.262 -1.738; C -0.522 3.957 0.605; C -3.444 2.808 0.620; H 0.933 1.089 4.289; H 1.491 0.467 2.721; H 1.148 2.212 2.927; H -3.133 1.968 3.451; H -1.899 2.032 4.720; H -1.836 3.202 3.392; H -0.920 -1.578 2.646; H -1.657 -0.969 4.143; H -2.594 -0.945 2.636; H -0.564 2.093 -2.107; H -2.220 1.416 -2.042; H -1.970 3.157 -2.256; H -0.537 4.143 1.688; H 0.512 3.744 0.294; H -0.839 4.884 0.099; H -3.942 3.442 -0.132; H -3.982 1.848 0.643; H -3.549 3.300 1.595"}}], "run_times": ["ωB97X-D3(BJ) relaxations of a neutral species, with its vibrations, and its single points in four functionals and with spin–orbit coupling, and its ions at that structure, its Hartree–Fock orbitals and its dipole in small fields, in PySCF, 2 runs (30 to 31 atoms): 1,395 to 1,455 s each on 16 vCPUs (AMD EPYC).", "search over the ions' shapes, conformers and spins, with the learned potential OrbMol-v2, 4 runs (4 to 31 atoms): 14 to 554 s each on 4 vCPUs (AMD EPYC).", "ωB97X-D3(BJ) relaxations of a cation, with its vibrations, and its single points in four functionals and with spin–orbit coupling, in PySCF, 2 runs (30 to 31 atoms): 1,004 to 3,029 s each on 16 vCPUs (AMD EPYC).", "ωB97X-D3(BJ) relaxations of an anion, in PySCF (31 atoms): 975 s on 16 vCPUs (AMD EPYC).", "search over shapes, conformers and spins, with the learned potential OrbMol-v2 (30 atoms): 122 s on 4 vCPUs (AMD EPYC).", "ωB97X-D3(BJ) relaxations of an anion, with its vibrations, and its single points in four functionals and with spin–orbit coupling, in PySCF (30 atoms): 1,923 s on 16 vCPUs (AMD EPYC).", "ωB97X-D3(BJ) relaxations of a neutral species, with its vibrations, and its single points in four functionals and with spin–orbit coupling, and its ions at that structure, its Hartree–Fock orbitals and its dipole in small fields, in PySCF, 2 runs (1 to 4 atoms): 6 to 38 s each on 4 vCPUs (AMD EPYC, Intel Xeon).", "ωB97X-D3(BJ) relaxations of a cation, with its vibrations, and its single points in four functionals and with spin–orbit coupling, in PySCF, 2 runs (1 to 4 atoms): 4 to 35 s each on 4 vCPUs (AMD EPYC).", "ωB97X-D3(BJ) relaxations of an anion, with its vibrations, and its single points in four functionals and with spin–orbit coupling, in PySCF, 2 runs (1 to 4 atoms): 4 to 55 s each on 4 vCPUs (AMD EPYC).", "ωB97X-D3(BJ) relaxations of a neutral species, with its vibrations, and its single points in four functionals and with spin–orbit coupling, and its ions at that structure, its Hartree–Fock orbitals and its dipole in small fields, in PySCF (27 atoms): 3,032 s on 8 vCPUs (AMD EPYC).", "ωB97X-D3(BJ) relaxations of a cation, with its vibrations, and its single points in four functionals and with spin–orbit coupling, in PySCF (27 atoms): 1,918 s on 8 vCPUs (AMD EPYC).", "ωB97X-D3(BJ) relaxations of an anion, with its vibrations, and its single points in four functionals and with spin–orbit coupling, in PySCF (27 atoms): 2,213 s on 8 vCPUs (AMD EPYC)."]}